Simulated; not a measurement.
{"formula": "Ir3Ga", "space_group": "Imm2", "property": "electric field gradients and quadrupole couplings", "method": {"name": "r²SCAN", "program": "dft", "known_error": "These runs use's own PAW data, which differ from the ground state's."}, "notes": ["The gradients are for atoms at rest. Vzz is the tensor's principal value of largest size. A coupling is the size of eQVzz/h, for the isotope's tabulated quadrupole moment Q (Stone, IAEA, INDC(NDS)-0833, 2021). A site's number counts its element's sites in the structure's order.", "Spin–orbit coupling is left out, which can move the gradients at and beside Ir. In our tests it moved some heavy elements' by next to nothing, and Bi's in Bi₂Se₃ by over half."], "caution": "Some of these results are doubtful; see the notes after them.", "structure": {"cell": {"a": 2.748, "b": 8.701, "c": 4.74}, "sites": [["Ir", "2a", 0, 0, 0], ["Ir", "4d", 0, 0.2466, 0.3381], ["Ga", "2b", 0, 0.5, 0.0022]], "relaxed_in": "r²SCAN", "starting_structure": "a calculated one from the Alexandria database"}, "values": {"sites": {"Ir1": {"Vzz_1e21_V_per_m2": 2.49, "asymmetry": 0.75, "Vzz_axis": "along a (towards a neighbouring Ir)", "isotope": "191Ir", "quadrupole_coupling_size_MHz": 49.1, "highest_NQR_line_MHz": 26.7}, "Ir2": {"Vzz_1e21_V_per_m2": -7.39, "asymmetry": 0.51, "Vzz_axis": "at 79° to its shortest bond (to Ga)", "isotope": "191Ir", "quadrupole_coupling_size_MHz": 146, "highest_NQR_line_MHz": 76.0}, "Ga": {"Vzz_1e21_V_per_m2": 4.1, "asymmetry": 0.68, "isotope": "69Ga", "quadrupole_coupling_size_MHz": 16.9, "highest_NQR_line_MHz": 9.1}}}, "ground_state": {"method": "r²SCAN", "program": "dft", "energy_above_hull_meV_per_atom": 71, "magnetic_order": "none"}, "notes_on_the_results": {"notes": ["By Löwdin's projections in the DFT code, Ir1's d orbitals hold 7.91 electrons, and dxy + dx²−y² − (dxz + dyz)/2 − dz² is +0.08, with z along the axis of Vzz; Ir2's d orbitals hold 7.92 electrons, and dxy + dx²−y² − (dxz + dyz)/2 − dz² is +0.06, with z along the axis of Vzz. These counts move charge from anions to cations, so they compare only between sites with like neighbours, and to about 0.03 electron. A positive imbalance makes Vzz more positive, but uneven p orbitals, which aren't counted, often outweigh it.", "The gradient at Ir1 and Ir2 is less sure than the known error says.", "At Ga, a coarser mesh of k-points may change the gradient by up to a quarter, or by 0.04 × 10²¹ V/m² where it is small.", "The remaining notes are on the crystal's structure and ground state.", "Started from a learned potential's guess instead, DFT relaxes the crystal into another form, with space group Imm2 and 14.31 Å³ per atom, which is 4 meV per atom lower."]}, "run_times": {"this_property": ["r²SCAN single point with electric field gradients (4 atoms, 18,432 k-points): 95 s on 16 vCPUs (Intel Xeon).", "r²SCAN single point with electric field gradients on a coarser k-mesh as a check (4 atoms, 7,680 k-points): 2.3 min on 4 vCPUs (Intel Xeon).", "r²SCAN single point (4 atoms, 3,888 k-points): 72 s on 4 vCPUs (Intel Xeon).", "Together these used 39 vCPU-minutes."]}}